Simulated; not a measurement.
{"formula": "Rb2InAcCl6", "space_group": "P2_1/c", "property": "orbital make-up of the electronic states", "method": {"name": "r²SCAN+rVV10, with Löwdin's projections of the states", "program": "our DFT code", "known_error": "In our tests on 61 crystals, our DFT code and VASP agreed within 0.05 eV on a centre and 1 point on a share nine times in ten, but another choice of orbitals often changes a share by 10 to 60% of itself, and typically moves a centre by 0.1 eV, or by 0.3 for an early metal's d and 0.7 for a metal's p."}, "notes": ["Our DFT code projects the states on free atoms' orbitals, made orthogonal by Löwdin's method, and our own script averages over energy, so counts and shares are approximate.", "A shell's centre is the mean energy of the middle 80% of its filled states, over all its element's atoms, and its marks are the means around their 10% and 90% points. Its count includes its share of the bonds, so a formally empty shell has one too.", "Energies are from the valence-band top, and states are counted down to −12 eV, or −17 for Rb 4p, In 5s, In 5p, Ac 6d and Cl 3p. A shell may have gaps between its marks, so its centre is a mean and needn't be a level. Weight in a distant band can pull a mark far out, and the centre too.", "The shares of the highest filled and the lowest empty state are means over any states that are degenerate with them. Those within 0.3 eV can differ, since a flatter band nearby can outweigh that state.", "The rest of the states lies in shells that aren't named, such as most elements' outer s, or in no orbital, as between the atoms. Most metals' empty p shells aren't projected on, so their neighbours' counts and shares take in part of that weight.", "The d shell of Ac is wide enough to take in part of the neighbours' states, so its weight in the filled states can be too high.", "The f shell of Ac is empty in the free atom, so its count is mixed in from other states, and its weight in the filled states depends much on the projection.", "These states are calculated without spin–orbit coupling, which would split In 5p and Rb 4p.", "The remaining notes are on the crystal's structure and ground state.", "The gap of a halide in r²SCAN+rVV10 is typically 25 to 35% too narrow, by our tests."], "values": {"filled_shells": {"Rb 4p": {"electrons_per_atom": 6.0, "centre_eV": -9.88, "lower_mark_eV": -9.9, "upper_mark_eV": -9.8}, "In 5s": {"electrons_per_atom": 1.9, "centre_eV": -1.85, "lower_mark_eV": -4.2, "upper_mark_eV": -0.1}, "In 5p": {"electrons_per_atom": 0.8, "centre_eV": null, "lower_mark_eV": null, "upper_mark_eV": -2.3}, "Ac 6d": {"electrons_per_atom": 1.6, "centre_eV": null, "lower_mark_eV": null, "upper_mark_eV": -2.2}, "Ac 5f": {"electrons_per_atom": 0.4, "centre_eV": -2.26, "lower_mark_eV": -3.0, "upper_mark_eV": -1.6}, "Cl 3p": {"electrons_per_atom": 5.5, "centre_eV": -2.41, "lower_mark_eV": -3.3, "upper_mark_eV": -1.9}}, "shares_within_0.3_eV_of_the_valence_band_top_percent": {"In 5s": 52, "Cl 3p": 40, "Ac 6d": 3, "Ac 5f": 1, "the rest": 5}, "shares_within_0.3_eV_of_the_conduction_band_bottom_percent": {"In 5p": 62, "Ac 6d": 13, "Cl 3p": 5, "Ac 5f": 1, "the rest": 19}, "shares_of_the_highest_filled_state_percent": {"In 5s": 52, "Cl 3p": 43, "Ac 5f": 1, "the rest": 3}, "shares_of_the_lowest_empty_state_percent": {"In 5p": 58, "Ac 6d": 17, "Cl 3p": 3, "the rest": 23}}, "structure": {"cell": {"a": 7.667, "b": 8.368, "c": 12.697, "beta": 121.59}, "sites": [["Rb", "4e", 0.202, 0.0844, 0.741], ["In", "2a", 0, 0, 0], ["Ac", "2d", 0.5, 0, 0.5], ["Cl", "4e", 0.1399, 0.1764, 0.4457], ["Cl", "4e", 0.252, 0.7149, 0.4224], ["Cl", "4e", 0.4016, 0.0654, 0.2528]], "relaxed_in": "r²SCAN+rVV10", "starting_structure": "a calculated one from the Alexandria database"}, "ground_state": {"method": "r²SCAN+rVV10", "program": "our DFT code", "energy_above_hull_meV_per_atom": 105, "magnetic_order": "none"}, "notes_on_the_results": {"notes": ["Part of In 5p lies far down, among the s bands, which pull its lower mark down to −15.0 eV, and can pull its centre too, which comes out at −4.98 eV, so neither is given as a value.", "Part of Ac 6d lies far down, among the s bands, which pull its lower mark down to −14.7 eV, and can pull its centre too, which comes out at −5.12 eV, so neither is given as a value.", "The highest energy at which Rb 4p holds most of the states is −9.80 eV, and the next band begins 5.45 eV above that."]}, "run_times": {"this_property": ["Our DFT code, r²SCAN+rVV10 single point with density of states (20 atoms, 36 k-points, 280-point k-mesh for the density of states): 41 s on 16 vCPUs (AMD EPYC)."]}}